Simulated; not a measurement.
{"formula": "Mn2RhZn", "space_group": "F-43m", "property": "magnetic moments under pressure", "method": {"name": "r²SCAN, from cells of slightly less and more volume with the shape and atoms relaxed, at 0 K", "program": "dft", "known_error": "In our tests of r²SCAN on three strongly magnetic metals, the net moment's fall with pressure was within 12% of the measured one in two of them, but three times too small in YFe₂, and in 29 crystals whose d ln m/d ln V was 1 or more, another meta-GGA found no magnetic order in half, and typically differed by a factor of two in the rest."}, "notes": ["r²SCAN can give V, Cr or Mn moments that are too large, or that the real metal lacks, and may then make it far too soft. In one test, on ten metals in which a third or more of the atoms were of those elements and had at least 1 μB, three bulk moduli were 24 to 43% below the measured ones, and the rest within 18%.", "The remaining notes are on the crystal's structure and ground state.", "r²SCAN can give a metal moments that are too large, or that the real one lacks, and can choose the wrong order.", "r²SCAN's large moments on Mn made several metals' volumes over 5% too large in our tests."], "caution": "The crystal's structure or ground state is in some doubt; see the notes after the results.", "values": {"log_moment_slope_with_log_volume": 0.59, "hydrostatic_bulk_modulus_GPa": 132}, "structure": {"cell": {"a": 6.056}, "sites": [["Mn", "4a", 0, 0, 0], ["Mn", "4c", 0.25, 0.25, 0.25], ["Rh", "4b", 0.5, 0.5, 0.5], ["Zn", "4d", 0.75, 0.75, 0.75]], "relaxed_in": "r²SCAN", "starting_structure": "a calculated one from the Alexandria database"}, "ground_state": {"method": "r²SCAN", "program": "dft", "energy_above_hull_meV_per_atom": 30, "magnetic_order": "antiferromagnetic"}, "notes_on_the_results": {"notes": ["With 2% less and more volume (steps of 0.02 in ln V), and the shape and atoms relaxed, in the same magnetic order, the pressure changes by +2.76 and −2.52 GPa, which is a bulk modulus of 132 GPa.", "The integral of the spin density's size, which is 2.08 μB per atom, changes by −1.22% when squeezed and by +1.16% when stretched, so d ln m/d ln V is 0.59.", "The remaining notes are on the crystal's structure and ground state.", "In its magnetic order, a distortion strains the crystal by up to 1.2% and shifts atoms by up to 0.05 Å, which is averaged out in the structure that is given."]}, "run_times": {"this_property": ["r²SCAN relaxation in a fixed cell, 5 runs (8 atoms, 864 k-points, spin-polarised): from 9 s (1 step) to 15 s (2 steps) on 16 vCPUs (AMD EPYC), summing to 61 s."]}}